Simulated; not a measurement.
{"formula": "FeAlTiO5", "space_group": "Cmc2_1", "property": "phonon spectrum", "method": {"name": "harmonic phonons by finite displacements in r²SCAN+U", "program": "The DFT code for the forces and phonopy 4.13 for the interpolation, with our own scripts for the force constants and sums", "known_error": "In our tests of r²SCAN on magnetic insulators, mostly with a U, the highest optical frequency at Γ, without any longitudinal shift, was typically 1% from the measured one and at worst 35% (17 crystals), and the entropy, which lacks the spins' part, up to 22% too low (4)."}, "notes": ["The force constants are from frozen waves at 8 distinct wavevectors, on a superlattice that is at least 7 Å across.", "Its magnetic state has less symmetry than its space group, as has any distortion that comes with it, which can split modes, and where it makes two kinds of one named point, the softer is listed.", "The LO–TO splitting is from Born charges and ε∞ found by perturbation theory with PBEsol+U, on the crystal as relaxed in PBEsol+U, with a U of 3.5 eV on Fe, so the longitudinal modes and the highest frequency are less sure than the rest.", "The optical frequencies at Γ are without the shift of the longitudinal modes.", "The sums over the modes are given whether or not the crystal survives to each temperature, and leave out anharmonicity, thermal expansion and the spins' part.", "An instability between the calculated wavevectors could be missed, as could a weak one to a uniform strain.", "The Debye temperature is that of a Debye spectrum with the same mean frequency, and can lie far from the usual one, which rests on the sound waves.", "Wavevectors q are in the reciprocal axes of the conventional cell. After ≡ comes the shortest equivalent one.", "The remaining notes are on the crystal's structure and ground state.", "In our tests on oxides, the gap in r²SCAN with a U missed measured ones by 0.5 eV on average, and was about as often too wide as too narrow.", "r²SCAN+U can choose the wrong magnetic order, or give one to a crystal that really has none."], "caution": "Some of these results are doubtful; see the notes after them.", "structure": {"cell": {"a": 3.699, "b": 9.676, "c": 9.662}, "sites": [["Fe", "4a", 0, 0.1381, 0], ["Al", "4a", 0, 0.1886, 0.3215], ["Ti", "4a", 0, 0.1321, 0.6359], ["O", "4a", 0, 0.0482, 0.1908], ["O", "4a", 0, 0.0537, 0.4549], ["O", "4a", 0, 0.2558, 0.8159], ["O", "4a", 0, 0.3039, 0.4912], ["O", "4a", 0, 0.314, 0.1575]], "relaxed_in": "r²SCAN+U (U = 2.5 eV on Fe and 1.4 eV on Ti)", "starting_structure": "a calculated one from the Materials Project"}, "values": {"has_imaginary_modes": false, "highest_frequency_cm-1": 869, "optical_frequencies_at_gamma_cm-1": [126, 152, 161, 173, 176, 193, 205, 210, 216, 219, 245, 273, 275, 286, 300, 315, 315, 321, 322, 343, 349, 403, 416, 426, 434, 446, 454, 477, 478, 493, 496, 511, 515, 524, 593, 599, 609, 655, 672, 674, 704, 717, 769, 798, 808], "highest_longitudinal_frequency_at_gamma_cm-1": 869, "frequencies_at_zone_boundary_cm-1": {"q = (0, 0, 1/2)": [74, 74, 87, 87, 141, 141, 190, 190, 199, 199, 207, 207, 245, 245, 269, 269, 275, 275, 318, 318, 332, 332, 373, 373, 414, 414, 441, 441, 456, 456, 471, 471, 503, 503, 515, 515, 590, 590, 623, 623, 679, 679, 694, 694, 774, 774, 802, 802], "q = (1, 0, 0) ≡ (0, 1, 0)": [94, 119, 150, 157, 176, 179, 180, 180, 196, 200, 205, 220, 241, 266, 269, 280, 282, 299, 309, 316, 334, 337, 342, 351, 382, 388, 411, 426, 445, 465, 482, 485, 492, 495, 515, 540, 571, 576, 598, 644, 655, 663, 673, 704, 752, 754, 846, 867], "q = (1, 0, 1/2) ≡ (0, 1, 1/2)": [127, 127, 147, 147, 171, 171, 175, 175, 209, 209, 216, 216, 240, 240, 260, 260, 314, 314, 322, 322, 327, 327, 336, 336, 396, 396, 423, 423, 451, 451, 466, 466, 502, 502, 525, 525, 586, 586, 623, 623, 645, 645, 694, 694, 753, 753, 856, 856], "q = (1/2, 1/2, 0)": [130, 136, 151, 157, 176, 180, 200, 210, 210, 231, 256, 262, 270, 285, 294, 319, 319, 347, 348, 351, 359, 364, 379, 382, 392, 398, 415, 416, 422, 439, 457, 461, 488, 506, 516, 517, 567, 586, 630, 648, 664, 706, 719, 736, 762, 768, 818, 828], "q = (1/2, 1/2, 1/2)": [144, 144, 158, 158, 177, 177, 197, 197, 215, 215, 260, 260, 282, 282, 314, 314, 322, 322, 356, 356, 361, 361, 373, 373, 387, 387, 407, 407, 440, 440, 477, 477, 495, 495, 512, 512, 578, 578, 637, 637, 680, 680, 733, 733, 765, 765, 824, 824]}, "dispersion_cm-1": {"(ζ, 0, 0)": {"ζ = 0": [0, 0, 0, 126, 152, 161, 173, 175, 193, 205, 210, 218, 219, 245, 273, 286, 286, 300, 315, 315, 322, 326, 343, 349, 403, 416, 426, 434, 446, 454, 477, 478, 496, 511, 515, 524, 593, 599, 609, 638, 655, 674, 704, 717, 769, 795, 798, 808], "ζ = 1/2*": [127, 145, 158, 160, 180, 181, 186, 200, 209, 227, 234, 250, 276, 291, 305, 314, 330, 340, 347, 355, 370, 380, 382, 384, 392, 393, 415, 417, 421, 439, 451, 462, 478, 502, 503, 539, 566, 585, 631, 649, 663, 706, 719, 735, 761, 768, 818, 828], "ζ = 1": [94, 119, 150, 157, 176, 179, 180, 180, 196, 200, 205, 220, 241, 266, 269, 280, 282, 299, 309, 316, 334, 337, 342, 351, 382, 388, 411, 426, 445, 465, 482, 485, 492, 495, 515, 540, 571, 576, 598, 644, 655, 663, 673, 704, 752, 754, 846, 867]}, "(0, ζ, 0)": {"ζ = 0": [0, 0, 0, 126, 152, 161, 174, 175, 193, 210, 212, 216, 219, 245, 273, 275, 290, 311, 315, 315, 321, 327, 349, 367, 410, 416, 426, 446, 446, 456, 478, 491, 493, 511, 515, 524, 584, 593, 599, 621, 655, 673, 698, 704, 717, 789, 808, 869], "ζ = 1/2*": [60, 74, 148, 152, 160, 170, 172, 189, 194, 196, 197, 215, 234, 254, 257, 278, 284, 310, 313, 315, 330, 339, 347, 357, 396, 398, 418, 435, 446, 459, 469, 491, 493, 508, 516, 520, 582, 598, 599, 629, 655, 673, 677, 704, 735, 767, 834, 868], "ζ = 1": [94, 119, 150, 157, 176, 179, 180, 180, 196, 200, 205, 220, 241, 266, 269, 280, 282, 299, 309, 316, 334, 337, 342, 351, 382, 388, 411, 426, 445, 465, 482, 485, 492, 495, 515, 540, 571, 576, 598, 644, 655, 663, 673, 704, 752, 754, 846, 867]}, "(0, 0, ζ)": {"ζ = 0": [0, 0, 0, 128, 152, 161, 173, 177, 193, 205, 216, 219, 223, 247, 273, 275, 286, 300, 315, 321, 322, 339, 343, 401, 403, 416, 427, 434, 454, 457, 477, 493, 496, 496, 512, 515, 576, 599, 609, 655, 672, 673, 674, 704, 760, 769, 798, 808], "ζ = 1/4*": [37, 45, 76, 109, 125, 176, 182, 187, 191, 196, 212, 215, 228, 251, 268, 274, 275, 292, 316, 320, 326, 337, 355, 390, 407, 417, 435, 437, 456, 456, 471, 484, 496, 504, 511, 518, 580, 602, 606, 642, 676, 677, 682, 701, 765, 773, 799, 806], "ζ = 1/2": [74, 74, 87, 87, 141, 141, 190, 190, 199, 199, 207, 207, 245, 245, 269, 269, 275, 275, 318, 318, 332, 332, 373, 373, 414, 414, 441, 441, 456, 456, 471, 471, 503, 503, 515, 515, 590, 590, 623, 623, 679, 679, 694, 694, 774, 774, 802, 802]}}, "density_of_states": {"bin_width_cm-1": 50, "percent_of_modes": [0, 1, 5, 11, 8, 8, 10, 10, 10, 8, 5, 4, 4, 4, 4, 4, 4, 0]}, "mean_frequency_cm-1": 413, "mean_frequency_by_element_cm-1": {"Fe": 260, "Al": 393, "Ti": 336, "O": 463}, "debye_temperature_of_the_mean_frequency_K": 792, "widest_gap_cm-1": 0, "zero_point_energy_meV_per_atom": 76.8, "vibrational_free_energy_meV_per_atom": {"50 K": 77, "100 K": 76, "200 K": 70, "298 K": 58, "600 K": -15, "1000 K": -164}, "vibrational_entropy_J_per_K_mol_atoms": {"50 K": 0.4, "100 K": 2.6, "200 K": 9.0, "298 K": 15.3, "600 K": 29.7, "1000 K": 41.7}, "isochoric_heat_capacity_J_per_K_mol_atoms": {"50 K": 1.3, "100 K": 5.6, "200 K": 13.4, "298 K": 17.8, "600 K": 22.7, "1000 K": 24.1}, "isochoric_specific_heat_at_298_K_J_per_g_K": 0.677, "mean_on_site_force_constant_N_per_m": {"Fe": 285, "Al": 279, "Ti": 399, "O": 241}, "rms_displacement_along_one_axis_at_298_K_Å": null, "rms_displacement_along_one_axis_at_0_K_Å": null, "rms_displacement_by_axis_at_298_K_Å": null}, "ground_state": {"method": "r²SCAN+U", "program": "dft", "energy_above_hull_meV_per_atom": 37, "magnetic_order": "antiferromagnetic"}, "notes_on_the_results": {"notes": ["No mode is imaginary at the wavevectors that were calculated. Between them the interpolation dips to 16i cm⁻¹ in a few modes, which is probably its own error.", "The zone's boundary is listed only where a wave doubles the cell. The softest mode there has 39% of its kinetic energy on O, 26% on Fe, 24% on Ti and 11% on Al, and moves the atoms mostly along b. O moves furthest.", "The spectrum has no gap wider than 6 cm⁻¹.", "The displacements are unsettled and may be far off, and the sums at 50 to 200 K are less sure than the rest, since they rest on the longest waves, which the interpolation makes too soft.", "The forces are those of its calculated antiferromagnetic order at 0 K.", "The dispersion's lines are in the reciprocal axes of the conventional cell, and run from Γ up to the wave that doubles the primitive cell. A point with * is interpolated, which is least sure for the lowest branches, and can make a real mode imaginary. At ζ = 0 the longitudinal modes have their shift for that direction. On a superlattice under 10 Å across, a low mode with * can be off by half or more, as one was in our test of HfVGe. The moments make some equivalent directions unlike. Each line is only one of those, and its indices don't say which. Here the interpolation may well make the lowest modes too soft."]}, "run_times": {"this_property": ["r²SCAN+U single point, 222 runs (spin-polarised): from 16 s (32 atoms, 48 k-points) to 1.9 min (64 atoms, 24 k-points) on 16 vCPUs, summing to 1.9 h.", "PBEsol+U single point, 2 runs (32 atoms, spin-polarised): 56 s (36 k-points) and 2.6 min (108 k-points) on 4 vCPUs (Intel Xeon).", "PBEsol+U relaxation (32 atoms, 36 k-points, spin-polarised, 6 steps): 2.4 min on 4 vCPUs (Intel Xeon Platinum 8259CL).", "PBEsol+U single point with band energies, 2 runs (32 atoms, 108 k-points, spin-polarised): 96 s (bands at 15 k-points) and 5.1 min (bands at 77 k-points) on 4 vCPUs (Intel Xeon).", "PBEsol+U DFPT permittivity and Born charges with their ground state (32 atoms, 48 k-points, further k-points of its own for the field's response, spin-polarised): 7 s on one H100 GPU.", "phonopy, phonon spectrum and thermal properties from given force constants (16 atoms): 7 s on 4 vCPUs (AMD EPYC).", "phonopy, phonon density of states from given force constants (16 atoms): 3 s on 4 vCPUs (AMD EPYC).", "phonopy, phonon dispersion from given force constants (16 atoms): 2 s on 4 vCPUs (AMD EPYC).", "Together these used 31 vCPU-hours and 7 s of an H100."]}}